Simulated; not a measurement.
{"material": "amorphous Nb₃₉Ti₃₄Hf₂₇ oxide", "family": "optical oxide films and glasses", "design": {"base": "Ti", "second": "Nb", "second_percent": 39, "third": "Hf", "third_percent": 27, "fourth": null, "fourth_percent": 0}, "nominal_atomic_percent": {"Hf": 8.45, "Nb": 12.21, "O": 68.7, "Ti": 10.64}, "method": "One cell of this glass, which learned potentials quenched from the melt and DFT then relaxed. One cell's values scatter about the glass's. Springs kept the hot anions from pairing. So fast a quench leaves more disorder than a real glass has, and the composition may really crystallise or unmix. VASP then calculated the cells in r²SCAN+rVV10 at one k-point, without spin. A cell counts as relaxed if no force is over 0.15 eV/Å. A learned potential proposes how the ions follow a strain or a field, and directions in which it slides are pinned. That can leave one cell's modulus a fifth too high. The moduli are Voigt's averages, an upper bound. Neighbours are counted within 1.32 times the cation's usual distance to its three nearest anions, and their means are over the cations. The mean bond length averages each kind of bond's median. The formation energy is from the elements' crystals and molecules, whose runs had their own cutoff and k-meshes, with no correction. The electrons' responses are plain r²SCAN's. The spectrum is of independent electrons on a finer mesh, with the empty bands raised by HSE06's shift. Tauc's line is fitted where α is 30,000 to 200,000 per cm, and no gap is given where it ends well below the cells' lowest transitions. The index is at 633 nm, from ε∞ in a finite field, with that spectrum's dispersion.", "check_against_measurements": {"summary": "Against measurements on dense films and bulk glasses of oxides and oxynitrides, this method's mean error, and its root-mean-square error in a change, were: density 1% low and 5% (45 cases); Young's modulus 18% low and 21% (29 cases); index 1% high and 3% (34 cases); dielectric constant κ 3% low and 37% (76 cases); Tauc gap 13% low and 23% (31 cases, and 1 with no value). Over amorphous materials of all sorts, they were 1% high and 2% for 50 bond lengths, and 1% high and 13% for 53 coordination numbers. No formation energy or thermal conductivity was compared.", "properties": {"density": {"bar": "met", "least_change_taken_as_resolved": "12%"}, "Young's modulus": {"bar": "missed, with an error in a change of 21% (23% among films), against a bar of 11% and 64% for predicting no change", "least_change_taken_as_resolved": "26%"}, "refractive index": {"bar": "missed, with an error in a change of 4.1% among films, against a bar of 3.5% and 19% for predicting no change", "least_change_taken_as_resolved": "7%"}, "dielectric constant κ": {"bar": "missed, with an error in a change of 37% (45% among films), against a bar of 15% and 90% for predicting no change", "least_change_taken_as_resolved": "57%"}, "Tauc gap": {"bar": "missed, with an error in a change of 23%, against a bar of 9% and 39% for predicting no change", "least_change_taken_as_resolved": "26%"}, "mean bond length": {"bar": "missed, with an error in a change of 2.7% among films, against a bar of 2% and 22% for predicting no change", "least_change_taken_as_resolved": "4%"}, "mean coordination number": {"bar": "missed, with an error in a change of 13% (15% among films), against a bar of 10% and 69% for predicting no change", "least_change_taken_as_resolved": "17%"}}}, "atoms_in_the_cell": {"Hf": 8, "Nb": 12, "O": 68, "Ti": 11}, "density_g_per_cm3": 5.56, "youngs_modulus_gpa": 120.369, "mean_coordination": 5.774, "mean_bond_length_angstrom": 1.999, "formation_energy_ev_per_atom": -3.215, "static_dielectric_constant": 25.361, "refractive_index": 2.252, "tauc_gap_ev": 4.174, "bulk_modulus_gpa": 86.964, "shear_modulus_gpa": 47.415, "electronic_dielectric_constant": 4.82, "hse06_gap_between_levels_at_gamma_ev": 4.288, "failures": [], "structure_from_the_learned_potential": {"cubic_cell_side_angstrom": 10.777, "positions_angstrom": {"Hf": [[6.148, 2.422, 5.937], [1.189, 0.367, 5.571], [7.937, 3.758, 0.112], [9.643, 2.558, 6.564], [5.41, 8.388, 7.298], [7.105, 6.125, 2.357], [6.34, 9.205, 2.141], [1.456, 7.029, 4.961]], "Nb": [[8.736, 8.401, 6.848], [7.035, 0.767, 8.583], [0.319, 8.765, 0.16], [9.535, 9.042, 3.41], [5.91, 2.598, 2.376], [2.618, 3.405, 5.917], [9.179, 1.443, 2.989], [3.819, 9.485, 4.663], [7.368, 8.602, 10.052], [2.78, 3.854, 9.356], [2.567, 4.009, 2.246], [3.681, 0.213, 0.581]], "O": [[7.776, 1.596, 7.004], [7.494, 3.909, 6.125], [9.807, 9.036, 5.186], [6.091, 9.815, 8.812], [5.664, 7.419, 9.216], [8.017, 8.013, 2.985], [8.038, 7.708, 8.434], [9.258, 2.508, 4.466], [10.079, 1.879, 8.571], [0.688, 4.569, 1.997], [10.709, 9.551, 1.982], [7.236, 10.036, 0.483], [6.969, 7.471, 0.693], [10.126, 0.499, 6.472], [7.275, 2.039, 9.89], [6.443, 4.349, 1.493], [6.008, 5.546, 4.169], [4.52, 3.526, 5.928], [0.538, 7.03, 0.854], [5.242, 1.359, 1.202], [9.997, 6.12, 9.356], [1.342, 5.05, 9.724], [2.205, 3.378, 4.069], [10.018, 4.376, 7.268], [3.036, 1.337, 5.842], [8.206, 10.55, 3.079], [3.292, 5.617, 2.581], [1.803, 9.026, 5.722], [2.947, 7.942, 3.742], [9.897, 3.58, 10.607], [0.944, 6.925, 6.957], [6.444, 1.894, 4.055], [0.852, 2.409, 6.058], [4.332, 10.056, 6.466], [3.031, 5.779, 5.181], [9.324, 8.539, 10.522], [8.693, 6.734, 6.019], [5.199, 10.08, 3.598], [4.403, 4.73, 8.932], [0.386, 5.234, 4.701], [1.621, 2.339, 10.046], [5.485, 7.407, 2.652], [4.689, 9.535, 0.976], [2.04, 9.987, 0.972], [7.242, 4.873, 9.439], [8.013, 2.39, 1.802], [3.698, 0.368, 9.538], [8.452, 5.398, 3.793], [4.851, 7.903, 5.292], [8.904, 5.472, 1.233], [4.387, 3.305, 2.92], [10.733, 0.375, 3.844], [10.426, 8.961, 7.721], [7.142, 9.179, 6.342], [1.987, 4.515, 7.41], [1.706, 10.647, 7.655], [10.708, 7.314, 3.447], [3.257, 3.859, 0.438], [3.448, 8.01, 7.742], [1.491, 8.463, 9.516], [2.38, 10.608, 3.806], [3.099, 2.481, 7.989], [10.593, 1.545, 1.626], [8.526, 10.366, 8.631], [2.561, 1.522, 1.735], [6.14, 6.288, 6.891], [5.409, 1.347, 7.558], [0.043, 0.002, 10.12]], "Ti": [[5.899, 5.729, 8.657], [10.262, 5.515, 3.255], [1.298, 0.318, 2.325], [10.537, 5.506, 0.144], [1.786, 8.558, 7.701], [4.304, 6.53, 4.013], [0.378, 5.473, 8.017], [10.386, 10.734, 8.276], [10.769, 1.911, 10.346], [3.529, 0.746, 7.656], [7.346, 5.575, 5.498]]}}, "structure_relaxed_by_dft": {"cubic_cell_side_angstrom": 10.748, "positions_angstrom": {"Hf": [[6.153, 2.426, 5.912], [1.183, 0.375, 5.546], [7.913, 3.747, 0.101], [9.623, 2.564, 6.551], [5.411, 8.357, 7.278], [7.081, 6.099, 2.351], [6.314, 9.176, 2.131], [1.443, 7.002, 4.948]], "Nb": [[8.719, 8.43, 6.837], [7.032, 0.748, 8.539], [0.333, 8.749, 0.166], [9.5, 9.008, 3.409], [5.899, 2.589, 2.363], [2.612, 3.462, 5.885], [9.125, 1.463, 3.002], [3.798, 9.453, 4.663], [7.353, 8.564, 10.03], [2.775, 3.845, 9.337], [2.552, 3.942, 2.234], [3.673, 0.221, 0.562]], "O": [[7.769, 1.577, 6.95], [7.491, 3.912, 6.132], [9.83, 9.015, 5.179], [6.075, 9.79, 8.784], [5.638, 7.395, 9.21], [7.976, 7.975, 3.002], [7.975, 7.69, 8.384], [9.272, 2.563, 4.451], [10.053, 1.88, 8.548], [0.673, 4.551, 1.993], [10.683, 9.51, 1.999], [7.216, 10.012, 0.483], [6.925, 7.445, 0.712], [10.089, 0.499, 6.45], [7.291, 2.039, 9.838], [6.408, 4.334, 1.478], [5.986, 5.528, 4.168], [4.505, 3.513, 5.903], [0.551, 7.022, 0.865], [5.229, 1.342, 1.188], [9.978, 6.146, 9.343], [1.323, 5.029, 9.72], [2.16, 3.338, 4.036], [9.981, 4.374, 7.279], [3.04, 1.319, 5.797], [8.183, 10.511, 3.079], [3.268, 5.561, 2.584], [1.816, 9.009, 5.711], [2.924, 7.896, 3.738], [9.874, 3.583, 10.575], [0.934, 6.921, 6.934], [6.519, 1.905, 4.033], [0.863, 2.406, 6.061], [4.331, 10.018, 6.463], [2.998, 5.709, 5.179], [9.298, 8.514, 10.499], [8.677, 6.743, 6.016], [5.165, 10.062, 3.578], [4.396, 4.705, 8.884], [0.391, 5.191, 4.729], [1.611, 2.32, 10.032], [5.441, 7.378, 2.651], [4.658, 9.499, 0.953], [2.015, 9.989, 0.96], [7.249, 4.882, 9.398], [7.991, 2.389, 1.774], [3.698, 0.373, 9.488], [8.418, 5.363, 3.793], [4.822, 7.874, 5.273], [8.857, 5.455, 1.224], [4.374, 3.27, 2.936], [10.682, 0.392, 3.833], [10.414, 8.941, 7.723], [7.123, 9.199, 6.304], [1.976, 4.534, 7.403], [1.694, 10.629, 7.637], [10.665, 7.258, 3.449], [3.287, 3.814, 0.423], [3.45, 7.94, 7.701], [1.521, 8.458, 9.5], [2.353, 10.56, 3.784], [3.071, 2.488, 7.945], [10.541, 1.543, 1.632], [8.518, 10.316, 8.549], [2.555, 1.543, 1.75], [6.115, 6.285, 6.865], [5.41, 1.361, 7.525], [0.018, 0.002, 10.109]], "Ti": [[5.885, 5.715, 8.632], [10.23, 5.449, 3.279], [1.278, 0.34, 2.32], [10.504, 5.502, 0.16], [1.799, 8.53, 7.681], [4.291, 6.486, 3.979], [0.373, 5.475, 8.01], [10.407, 10.722, 8.248], [10.724, 1.907, 10.329], [3.534, 0.762, 7.603], [7.336, 5.58, 5.502]]}}, "run_times": ["melt and quench on the learned potential PET-MAD-S 1.6 (with VASP's single points, to correct its pressure), 6 runs (96 to 99 atoms): 4,082 to 7,681 s each on 4 vCPUs (AMD EPYC, Intel Xeon).", "r²SCAN+rVV10 relaxation in VASP, 6 runs (96 to 99 atoms): 640 to 5,056 s each on 16 vCPUs (AMD EPYC, Intel Xeon).", "r²SCAN response to a field in VASP, 4 runs (99 atoms): 1,629 to 3,220 s each on 16 vCPUs (AMD EPYC, Intel Xeon).", "r²SCAN+rVV10 force constants in VASP, 4 runs (99 atoms): 786 to 1,015 s each on 16 vCPUs (AMD EPYC).", "r²SCAN+rVV10 elastic constants in VASP, 6 runs (96 to 99 atoms): 1,270 to 1,962 s each on 16 vCPUs (AMD EPYC, Intel Xeon).", "HSE06 levels in VASP, 4 runs (99 atoms): 250 to 388 s each on 16 vCPUs (AMD EPYC, Intel Xeon).", "r²SCAN optical spectrum in VASP, 4 runs (99 atoms): 820 to 1,498 s each on 16 vCPUs (AMD EPYC, Intel Xeon).", "r²SCAN response to a field in VASP (again, by damped steps, as the Born charges had missed their sum rule) (99 atoms): 5,190 s on 16 vCPUs (AMD EPYC)."]}